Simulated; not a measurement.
{"formula": "UTe4Cl6", "space_group": "C2/m", "property": "Bader charges", "method": {"name": "r²SCAN+rVV10, with Bader's analysis of the density", "program": "our DFT code", "known_error": "In our tests on over 100 crystals, our DFT code's and VASP's mean charges of an element differed by 0.01 e in the median, and by about 0.3 e at most, in perchlorates, where our DFT code's match a calculation with all the electrons."}, "notes": ["Sites are numbered by element in the order of the structure's list, and are given only where an element's atoms differ by 0.05 e or more.", "A Bader charge is not an oxidation state: in a salt it's usually smaller, and in an alloy it also counts how the atoms share the space.", "Our own script averages the atoms' charges, and gives any maximum of the density on a bond between two like atoms of a non-metal or metalloid to those atoms.", "Electrons between the atoms, as in an electride, count as an atom's unless the density has a maximum there.", "The values leave out spin–orbit coupling.", "The remaining notes are on the crystal's structure and ground state.", "A partly filled 5f shell has several states in r²SCAN, and a calculation can end in one that is up to 0.1 eV per atom above the lowest, with another gap and another ranking of the magnetic orders.", "The ground state's moments on uranium are the spins alone, without the orbital moments that spin–orbit coupling brings. The real moments on uranium, and their order, may be quite different, or they may vanish.", "r²SCAN+rVV10 can give a metal moments that are too large, or that the real one lacks, and can choose the wrong order."], "caution": "The crystal's structure or ground state is in some doubt; see the notes after the results.", "values": {"mean_charges_e": {"U": 2.42, "Te": 0.35, "Cl": -0.64}, "charges_of_unlike_sites_e": {"Te1": 0.42, "Te2": 0.28}, "mean_basin_volumes_Å3": {"U": 18.6, "Te": 36.4, "Cl": 32.8}}, "structure": {"cell": {"a": 11.678, "b": 10.104, "c": 6.751, "beta": 110.83}, "sites": [["U", "2a", 0, 0, 0], ["Te", "4h", 0, 0.3102, 0.5], ["Te", "4i", 0.4125, 0, 0.6907], ["Cl", "4i", 0.1237, 0, 0.7519], ["Cl", "8j", 0.1474, 0.1845, 0.2273]], "relaxed_in": "r²SCAN+rVV10", "starting_structure": "a calculated one from the Alexandria database"}, "ground_state": {"method": "r²SCAN+rVV10", "program": "our DFT code", "energy_above_hull_meV_per_atom": 31, "magnetic_order": "ferromagnetic", "kind_of_order_is_decided_in_this_method": false}, "notes_on_the_results": {"notes": ["The basins leave out 3% of the cell, where the density is under 0.001 electrons per bohr³.", "The remaining notes are on the crystal's structure and ground state.", "The magnetic order is undecided, since the lowest states are too close to rank with confidence.", "A distortion to a lower symmetry strains the crystal by up to 1.0% and shifts atoms by up to 0.02 Å, which is averaged out in the structure that is given.", "r²SCAN puts the filled 5f levels of uranium too high and the empty ones too low, which can close a gap, and then makes its magnetic order unreliable. Such salts are usually insulators, so the real crystal may well have a gap.", "Spin–orbit coupling takes the ground state's density of states at the Fermi level from 0.48 to 0.58 per eV per atom."]}, "run_times": {"this_property": ["Our DFT code, r²SCAN+rVV10 single point with Bader charges, with its SCF unconverged (22 atoms, 144 k-points, spin-polarised): 22 min on 16 vCPUs (Intel Xeon).", "Our DFT code, r²SCAN+rVV10 single point with Bader charges (22 atoms, 144 k-points, spin-polarised): 68 min on 32 vCPUs (Intel Xeon).", "Together these used 42 vCPU-hours."]}}